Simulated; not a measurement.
{"step": "Al(CH3)2Cl* → Al(CH3)2* + Cl*", "covered_by": "acac*, 5 in the cell, or 2.5 a nm²", "abbreviations": {"acac": "acetylacetonate, C5H7O2"}, "face": "Al₃Sc(111)", "about": "Part of a network of reactions for the thermal atomic layer deposition of Al3Sc on itself. The slab was cut from the crystal at rev-vdW-DF2's lattice (a = 4.094 Å), and is 7.3 Å thick, with its lowest 50% of atoms held and Al and Sc outermost. In rev-vdW-DF2 it had the lowest surface energy of 9 endings of 5 low-index faces that aren't polar, each in its smallest cell, at chemical potentials midway between those of the film's equilibria with its two neighbouring solids. In rev-vdW-DF2's tests of this slab with Cl, CO and an adatom, a finer k-mesh than the energies' moved an energy of adsorption by up to 0.03 eV (2.3%), a wider cell (where the site was the same) by 0.04 eV (2.8%), and more held layers by 0.11 eV (7.6%), where the percentages are of those energies' mean size.", "method": "Plane-wave PAW DFT in our DFT code. rev-vdW-DF2 made the structures and vibrations, from starts that learned potentials proposed, and r²SCAN+rVV10, optB88-vdW and RPBE are single points on those structures. optB88-vdW is close kin to rev-vdW-DF2, so their agreement shows little. RPBE has no dispersion, so it binds large fragments too weakly, to the slab and to each other. A star marks what is adsorbed. Energies are electronic, with no zero-point energy unless they say so. PET-MAD ran with D3 dispersion. The slab is Al84Sc28, with its lowest 56 atoms held, in a cell of 2.03 nm² by 25 Å, with a dipole correction. Its k-mesh is 2×2 shifted for structures and 2×2 shifted for energies, which are extrapolated from a Gaussian smearing of 0.2 eV. Each energy had a search for lower electronic states. rev-vdW-DF2's also tested for a magnet, and the other methods have spin only where it found one. In a bond or a structure the slab's atoms are marked (s) and the layer's (l), and z is from the slab's highest atom under the layer alone. Atoms count as bonded within 1.22 times the sum of their covalent radii plus 0.1 Å, and hollows of different stacking aren't told apart. Wavenumbers are with the slab held still, so by the reduced mass the stretch of a bond to one of its atoms is too low, by up to about half where that atom is much the lighter. The layer is held still too, so the stretch of a heavy atom's bond to one of its light atoms can be several times too low. The layer's copies are spectators, and whatever the equation names is added to them. Every structure has that same count, which stay whole on the slab but are arranged anew, and its energy is taken against the layer alone, as its own search arranged it, which needn't be the lowest way. What is added can squeeze the spectators into the rest of a small cell, which can cost more than on a wide face at this coverage. Only a metal atom that is added, bare or in a complex, may bond to spectators, and not if one of its ligands is their like. Any other bond to one counts as another species, and so as another step. Whether such a layer would form, or last at a process's temperature, isn't tested here. Each reactant and product is at its lowest found, in a cell of its own with the whole layer. But Al(CH3)2Cl* was sought by landing the free molecule, so a lower form may lie behind a barrier. A path may pass through such a form, and the values still count from the given one.", "the_layer_alone_in_rev-vdW-DF2": {"copies_by_their_bonds": {"C to 1 Al; O to 1 Al and 1 Sc (×2)": 3, "C to 1 Al; O to 1 Al and 1 Sc; O to 2 Al and 1 Sc": 1, "O to 1 Al and 1 Sc; O to 1 Sc": 1}}, "search": "The learned potential PET-MAD began 18 scans and 40 guesses with the bonds half made, tried tops in 64 further arrangements of the spectators, and refined the lowest. DFT tried 3 of its lowest paths, and a lower one may exist. Moves between sites, of the spectators too, are taken to be faster than the step.", "known_errors": ["Against 15 barriers of small molecules on Ru, Rh, Ir and NiAl, derived from measurements (three are those of functionals that match molecular beams, one of them RPBE), the mean absolute error was 0.41 eV (46% of the mean size) in rev-vdW-DF2, 0.50 (55%) in r²SCAN+rVV10, 0.35 (39%) in optB88-vdW and 0.16 (18%) in RPBE. On average rev-vdW-DF2 put the 7 from the gas 0.56 eV (77%) too low, the 5 splittings on the surface 0.29 eV (31%) too low and the 3 recombinations 0.28 eV (22%) too high. In rev-vdW-DF2, 29 differences between them of over 0.2 eV (0.87 on average) were 58% off, and 86% had the right sign. So rev-vdW-DF2 missed our pass mark (0.2 eV and 25%, with differences under 50% off and 85% right in sign). RPBE met it. Trends between faces are barely tested. No measured case had a halogen, a precursor or a large ligand, or was on Mo or a silicide.", "In all 26 whole reactions that were checked against tabulated enthalpies (of metal halides, carbonyls and RuO₄), all four methods put the way from the gaseous precursor to the film too far uphill, by a mean 1.6 to 1.9 eV a molecule (47% to 57% of the mean size). Their spread doesn't show this error, and how it's shared among the steps is unknown.", "That check is of clean faces. Among spectators only two values were checked, water's binding among O on Ru and CO's barrier to burning among O on Rh (with 0.44 of a layer, against the measured 0.5), and the mean absolute error was 0.18 eV (20% of the mean size) in rev-vdW-DF2, 0.33 (37%) in r²SCAN+rVV10, 0.18 (21%) in optB88-vdW and 0.27 (30%) in RPBE. These are too few for a pass.", "A lower arrangement may exist. A fragment that is no step's reactant has seldom had such a start.", "Of 161 random states and tops on covered faces, a search twice as long from another seed found one lower by over 0.1 eV for 29 (18%), by 1.12 eV at most, and only a higher one for 25. It found one for 1 of the 2 that had none.", "In 14 random cases with no spin in the narrower cells, VASP's r²SCAN+rVV10 gave the saddles' heights over their two ends within 0.008 eV of this program's on average (1.0% of their mean size), and 0.04 eV at worst."], "outcome": "The top is a saddle that was converged on DFT's forces, with a negative curvature along its mode. DFT relaxations from its two sides gave the structures before and after it. Those could stop at 0.05 eV/Å, so either may be a shelf and no true minimum.", "top_above_the_reactants_eV": {"covered": {"rev-vdW-DF2": 0.75, "r²SCAN+rVV10": 1.0, "optB88-vdW": 0.79, "RPBE": 0.2, "range": "0.80 eV, 117% of their mean size (0.25 eV without RPBE)"}}, "top_above_the_free_molecule_eV": {"covered": {"rev-vdW-DF2": -0.59, "r²SCAN+rVV10": -0.25, "optB88-vdW": -0.69, "RPBE": -0.6, "range": "0.44 eV, 83% of their mean size (0.44 eV without RPBE)", "signs": "agree"}}, "entrance": "PET-MAD pressed the molecule through the layer onto the slab and lifted it off in several ways, and DFT relaxed only the highest point of the lowest one or two, with the height of its centre held and springs that keep its bonds from stretching far, which can raise it. A point whose layer then moved by over 0.8 Å is passed over, so the easiest way in may be lower. It lay 6.3 Å from the slab, and at -0.11 eV against the free molecule in rev-vdW-DF2. So no clear barrier over the gas was seen, but the potential may hide one further in. The layer moved by up to 0.5 Å in that relaxation, so a point further in may lie higher.", "rates": {"about": "By transition-state theory, at kT/h over the highest in free energy of the top and the two sides, with no tunnelling, diffusion or count of equivalent paths. Where two fragments meet, a constant is per site, and is to be multiplied by both coverages. The adsorbate's atoms vibrate harmonically on a rigid slab, with imaginary modes and those under 50 cm⁻¹ raised to that, which understates the entropy of what is loosely bound. They leave out the layer's own vibrations and the entropy of its arrangements. The products apart have no energy here, so no rise to them is counted.", "°C": [200, 300, 400], "forward": {"rev-vdW-DF2_zero_point_change_to_the_top_eV": -0.01, "rev-vdW-DF2_prefactor_over_the_top_at_300_°C_per_s": "1.5e+12", "log10_rate_constant_per_s": {"rev-vdW-DF2": [4.3, 5.7, 6.7], "r²SCAN+rVV10": [1.7, 3.5, 4.8], "optB88-vdW": [3.9, 5.3, 6.3], "RPBE": [10.1, 10.5, 10.8], "range": [8.4, 7.0, 6.0], "range_without_RPBE": [2.6, 2.2, 1.9]}}, "from_the_gas": {"about": "Of an ideal gas that is trapped at every collision, and then either leaves or takes this step, on 15 sites a nm². It assumes a free way to where the path begins, which may be a ready hole in the layer, so the real chance may be orders of magnitude lower.", "collisions_per_site_and_s_at_10_Pa": [8400.0, 7600.0, 7000.0], "log10_chance_per_collision_if_the_way_in_is_free": {"rev-vdW-DF2": [-0.4, -1.1, -1.7], "r²SCAN+rVV10": [-3.7, -4.0, -4.2], "optB88-vdW": [0.0, -0.4, -1.0], "RPBE": [-0.3, -1.0, -1.6], "range": [3.7, 3.6, 3.2], "range_without_RPBE": [3.7, 3.6, 3.2]}}}, "in_rev-vdW-DF2": {"apart": {"Al(CH3)2Cl*": "Al to 1 Al and 1 Sc; Cl to 1 Sc", "Al(CH3)2*": "no bond to the slab; Al to a spectator's O; Al to a spectator's C"}, "along_the_path": {"before": {"eV_against_the_top_on_the_structures_mesh": -0.03, "parting_Al1–Cl10_Å": 2.51, "bonded": "Al to 2 Al and 1 Sc; Cl to 1 Al and 1 Sc"}, "top": {"eV_against_the_top_on_the_structures_mesh": 0.0, "parting_Al1–Cl10_Å": 3.5, "bonded": "Al to 2 Al and 1 Sc; Cl to 1 Al and 1 Sc"}, "after": {"eV_against_the_top_on_the_structures_mesh": -0.04, "parting_Al1–Cl10_Å": 4.23, "bonded": "Al to 2 Al and 1 Sc; C to 1 Sc; Cl to 1 Al and 1 Sc"}}, "at_the_top": {"bonds_to_the_slab_Å": {"Al1–Al(s)": [2.63, 3.17], "Al1–Sc(s)": [2.82], "Cl10–Al(s)": [2.44], "Cl10–Sc(s)": [2.68]}, "own_bonds_Å": {"Al1–C2": 1.98, "Al1–C6": 2.0}, "bader_charge_e": -1.15, "bader_charges_e": {"Al1": 1.19, "C2": -0.7, "C6": -0.75, "Cl10": -0.83}, "work_function_eV": {"the_layer_alone": 3.25, "with_it": 2.83}, "wavenumbers_cm-1": "18i 88 97 113 119 127 134 158 163 188 234 303 544 581 597 628 637 700 1154 1174 1365 1389 1396 1400 2872 2919 2950 2987 2988 3022", "to_the_nearest_spectators_Å": ["H7–H(l) 2.30", "Cl10–H(l) 2.68", "Cl10–H(l) 2.82"], "structure_Å": "Al1 0.00 0.00 1.94; C2 -1.12 -0.51 3.48; H3 -1.94 -1.19 3.20; H4 -1.57 0.36 3.99; H5 -0.48 -1.03 4.21; C6 1.89 0.26 2.56; H7 2.72 0.68 1.95; H8 2.21 -0.74 2.89; H9 1.79 0.91 3.45; Cl10 0.88 -3.39 1.83; Sc(s) 1.58 0.71 -0.29; Al(s) 1.09 -2.07 -0.21; Al(s) -1.09 -0.38 -0.42; Sc(s) 0.50 -4.90 -0.35; H(l) 3.39 2.65 2.94; H(l) 2.50 -5.35 2.65; H(l) 3.09 -3.31 3.58"}}, "notes": ["On the clean face's lowest proposed path DFT found no saddle, as it only falls towards the products, so there is no top to compare.", "Al(CH3)2Cl* is bound differently on the clean face (Al to 2 Al and 1 Sc; Cl to 1 Sc), so the two faces' values are of unlike states.", "Al(CH3)2* is bound differently on the clean face (Al to 2 Al and 1 Sc; C to 1 Sc), so the two faces' values are of unlike states.", "Some of the clean face's values are from a cell of another width."], "doubts": ["Some of these results are doubtful; see the notes after them."], "notes_on_the_results": {"doubts": ["In rev-vdW-DF2 2 of 5 starts of Al(CH3)2Cl* on the clean face didn't stay as they were. The lowest of those became Al(CH3)2* + Cl*, 0.12 eV below the given state, which may be short-lived."]}, "run_times": ["a search for a fragment's layers with the learned potential PET-MAD (252 atoms): 11,792 s on 16 vCPUs (AMD EPYC).", "anneals by molecular dynamics, and relaxations with a learned potential, and not DFT (182 atoms): 120 s on one shared H100.", "relaxations with a learned potential, and not DFT (182 atoms): 3 s on one shared H100.", "rev-vdW-DF2 relaxation of a slab in our DFT code, 4 runs (182 atoms): 227 to 508 s each on 16 vCPUs (AMD EPYC).", "rev-vdW-DF2 single point on a slab in our DFT code, with a search for lower electronic states, 4 runs (182 to 192 atoms): 84 to 285 s each on 16 vCPUs (AMD EPYC, Intel Xeon).", "a search for a fragment's poses with the learned potential PET-MAD (122 atoms): 1,122 s on 16 vCPUs (AMD EPYC).", "a search for a step's saddles with the learned potential PET-MAD, 2 runs (122 to 192 atoms): 858 to 3,492 s each on 16 vCPUs (AMD EPYC, Intel Xeon).", "a search for a fragment's poses among spectators with the learned potential PET-MAD (192 atoms): 2,650 s on 16 vCPUs (AMD EPYC).", "rev-vdW-DF2 search for a saddle and its ends in our DFT code, with the learned potential PET-MAD choosing the steps (192 atoms): 2,748 s on 16 vCPUs (Intel Xeon).", "r²SCAN+rVV10 single point on a slab in our DFT code, with a search for lower electronic states, 2 runs (182 to 192 atoms): 177 to 257 s each on 16 vCPUs (Intel Xeon).", "optB88-vdW single point on a slab in our DFT code, with a search for lower electronic states, 2 runs (182 to 192 atoms): 55 to 121 s each on 16 vCPUs (AMD EPYC, Intel Xeon).", "RPBE single point on a slab in our DFT code, with a search for lower electronic states, 2 runs (182 to 192 atoms): 36 to 106 s each on 16 vCPUs (AMD EPYC, Intel Xeon).", "rev-vdW-DF2 force constants of an adsorbate by finite differences in our DFT code, 2 runs (192 atoms): 1,750 to 1,815 s each on 16 vCPUs (Intel Xeon)."]}